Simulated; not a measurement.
{"formula": "Sr3Rh2Ga9", "space_group": "Immm", "property": "optical response and colour of a metal", "method": {"name": "r²SCAN", "program": "dft", "known_error": "In our tests on 21 metals, its reflectance near 633 nm missed the measured one by 4 percentage points in the median, but by 19 to 28 in copper, TiN and AuAl₂, and in an earlier test by 38 in VN."}, "notes": ["The spectrum is that of independent particles, without local fields or spin–orbit coupling. The free electrons' damping isn't calculated, but taken as 0.1 eV. The transitions between bands are smeared by 0.1 eV, and their lifetimes, which would smooth peaks and dips, are left out.", "A reflectance is a flat surface's at normal incidence, and the colour is that of its mirror reflection in daylight. They and ε are means over polarisations. The film is free-standing and has that mean ε, and the sunlight is AM1.5G. The sphere is far smaller than the wavelength, and a value for a range is a mean over photon energy.", "The lowest plasmon is taken as the first energy at which ε₁ rises through zero with an ε₂ under 2, or under 5 if that zero is sharp. The strongest peak of energy loss can lie far higher. Over 8 eV ε₁ often grazes zero, so the plasmon can be many eV wide, and another zero could have counted. Its energy hasn't been tested against measurement."], "values": {"unscreened_plasma_energy_of_free_electrons_eV": 3.36, "least_unscreened_plasma_energy_over_polarisations_eV": 2.37, "polarisation_of_plasmon_and_onset": "along a", "lowest_plasmon_eV": 13.19, "interband_onset_eV": null, "reflectance_percent": {"450 nm": 51, "550 nm": 53, "633 nm": 56, "650 nm": 56}, "permittivity_at_633_nm": {"ε1": -2.0, "ε2": 20}, "interband_ε2": {"0.5 eV": 50, "0.75 eV": 41, "1 eV": 38, "1.25 eV": 29, "1.5 eV": 26, "2 eV": 19, "3 eV": 12, "5 eV": 7.1}, "plasmonic_quality_−ε1/ε2_at_633_nm": 0.1, "colour_CIELAB": {"L*": 78, "a*": 0, "b*": 3, "C*": 3}, "sunlight_absorbed_by_an_opaque_piece_percent": 42, "daylight_through_a_10_nm_film_percent": 25, "width_of_hyperbolic_range_eV": 0.0, "absorption_of_a_small_sphere_in_water_um2_per_um3": {"400 to 700 nm": 17, "700 to 1350 nm": 5.2}, "mean_interband_ε2_from_800_to_2500_nm": 36}, "structure": {"cell": {"a": 4.322, "b": 10.314, "c": 12.743}, "sites": [["Sr", "2a", 0, 0, 0], ["Sr", "4i", 0, 0, 0.3144], ["Rh", "4h", 0, 0.2319, 0.5], ["Ga", "2d", 0.5, 0, 0.5], ["Ga", "8l", 0, 0.2844, 0.1159], ["Ga", "8l", 0, 0.3461, 0.3264]], "relaxed_in": "r²SCAN", "starting_structure": "a calculated one from the Alexandria database"}, "ground_state": {"method": "r²SCAN", "program": "dft", "energy_above_hull_meV_per_atom": 77, "magnetic_order": "none"}, "notes_on_the_results": {"notes": ["The free electrons' plasma energy is 3.36 eV (4.1 along a, 3.3 along b and 2.4 along c). The plasmon is given for light polarised along a, where the crystal conducts best. That polarisation's ε₁ first rises through zero at 1.06 eV, but with an ε₂ of 27 that is too damped to count as a plasmon. The lowest zero that is sharp, or has little loss, is the plasmon at 13.19 eV.", "For light polarised along a, the ε₂ of the transitions between bands is already over 1 at 0.3 eV, the lowest energy that is looked at, so no onset is given. A clear window, in which it stays under 1 just above the plasmon, is looked for only where the plasmon lies under 5 eV.", "At 633 nm, by axis, ε is −2.6 + 17i along a, −4.1 + 18i along b and 0.62 + 26i along c. Depending on the polarisation, it reflects 54% along a, 57% along b and 58% along c, a contrast of 3 points by the unrounded values.", "The absorption of a small sphere of it in water has no strong, clear peak between 0.5 and 5 eV, but rises to 77 μm² per μm³ by 5 eV. The sphere's plasmon needs ε₁ near −3.5 and a small ε₂.", "From 0.32 eV to 1.98 eV, ε₁ is negative for one polarisation and positive for another, and that is the widest of several such stretches. But to count as hyperbolic it has to be larger in size than ε₂ in both, and no such range is 0.05 eV wide. Within that stretch it comes nearest at 0.59 eV, where ε is −23 + 38i along a, −30 + 74i along b and 24 + 40i along c."]}, "run_times": {"this_property": ["r²SCAN single point with independent-particle optics (14 atoms, 288 k-points, 144-point k-mesh for the optics, 199 bands, k·p interpolation between the k-points): 54 s on 16 vCPUs (AMD EPYC)."]}}